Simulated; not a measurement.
{"formula": "Sr2SiO4", "space_group": "P2_1/c", "property": "point defect", "of": {"defect": "Fe on Sr's site", "site": ["Sr", "4e", 0.3135, 0.1579, 0.0767]}, "method": {"name": "r²SCAN supercell at one k-point, searched from several starting structures in PBEsol, relaxed in VASP, given its energies by single points in our DFT code, corrected for its size, and set against HSE06's band edges, with VASP's changes of energy in a larger supercell of 252 atoms", "program": "VASP 6.6.1 for the supercells' structures, with our DFT code for their energies, our DFT code for the band edges and the permittivity, and pydefect 0.10.1 for the correction", "known_error": "Twenty-nine levels of Ti to Cu, nearly all in tetrahedral semiconductors, were 0.2 eV from measured ones on average, but both in gaps of over 3.5 eV were 0.8 too high; formation energies were 0.5 eV off for Schottky and Frenkel pairs, nearly all in halides, and a like calculation of neutral oxygen vacancies was 0.8 eV off; those tests had no larger supercell. All those tests but the oxygen vacancies' had VASP's energies for the supercells, and not our DFT code's. The cells weren't relaxed again in our DFT code, which would usually change the energies only slightly. A capture's relaxation and emission peak are more sensitive to that."}, "notes": ["The remaining notes are on the crystal's structure and ground state.", "The gap in r²SCAN is typically 20 to 30% too narrow, by our tests."], "structure": {"cell": {"a": 5.672, "b": 7.089, "c": 11.007, "beta": 117.84}, "sites": [["Sr", "4e", 0.0296, 0.0004, 0.3026], ["Sr", "4e", 0.3135, 0.1579, 0.0767], ["Si", "4e", 0.3394, 0.7212, 0.0812], ["O", "4e", 0.155, 0.6773, 0.6411], ["O", "4e", 0.2428, 0.6817, 0.4291], ["O", "4e", 0.2908, 0.0042, 0.5699], ["O", "4e", 0.3459, 0.2307, 0.8222]], "relaxed_in": "r²SCAN", "starting_structure": "a calculated one from the Materials Project"}, "values": {"host_band_gap_eV": 6.34, "stable_charges": [2, 1, 0, -1, -2], "transition_levels": [{"charges": "+2/+1", "above_valence_band_eV": 1.1, "below_conduction_band_eV": 5.23}, {"charges": "+1/0", "above_valence_band_eV": 2.21, "below_conduction_band_eV": 4.13}, {"charges": "0/-1", "above_valence_band_eV": 4.19, "below_conduction_band_eV": 2.15}, {"charges": "-1/-2", "above_valence_band_eV": 5.89, "below_conduction_band_eV": 0.45}], "formation_energy_with_fermi_level_at_valence_band_top_eV": {"+2": -1.83, "+1": -0.72, "0": 1.49, "-1": 5.68, "-2": 11.57, "-3": 18.05, "-4": 25.08}, "formation_energy_with_fermi_level_in_mid_gap_eV": 1.49, "growth_for_these_energies": {"favours_the_defect": "most", "chemical_potentials_from_elements_at_0_K_eV": {"Fe": 0.0, "Sr": -3.85}, "in_equilibrium_with": ["elemental Fe", "solid SrSiO₃ from the Materials Project", "solid Fe₃O₄ from the Materials Project"]}, "unpaired_electrons": {"+2": 4, "+1": 5, "0": 4, "-1": 3, "-2": null}, "capture_of_a_carrier": {"charge_before": 1, "captures": "electron", "zero_phonon_line_eV": 4.13, "relaxation_energy_eV": 1.37, "mean_phonon_energy_meV": 63, "huang_rhys_factor": null, "classical_barrier_to_nonradiative_capture_eV": 1.39, "emission_peak_if_radiative_eV": 2.76, "emission_width_at_300_K_eV": 0.76}}, "ground_state": {"method": "r²SCAN", "program": "our DFT code", "energy_above_hull_meV_per_atom": 0, "magnetic_order": "none"}, "notes_on_the_results": {"notes": ["Charges from +2 to −4 were calculated, in a supercell of 112 atoms whose images lie 12.1 Å apart. There, at one mean-value k-point, away from Γ, VASP relaxed 197 defect structures with PBEsol, and then, with r²SCAN, the best at each charge that the defect held. A relaxation stops, often at its first step in the second functional, once it is predicted to gain under 4 meV more in the first or 8 meV in the second, and that gain is counted. One that runs out of steps may have up to 50 meV left. The size correction (after Kumagai and Oba) uses a static permittivity of 9.8 to 14.8 by axis. Each of two sites of Sr had its own search through the charges. The numbers here are for the site Sr2, on which the defect costs least in r²SCAN, to within 0.1 eV, in mid-gap.", "Aligned by the mean electrostatic potential, HSE06's valence-band top lies 0.79 eV below r²SCAN's, and its conduction-band bottom 0.13 eV above r²SCAN's, whose gap is 5.41 eV with the supercell's settings. Unless it is said below, a deep level stays put while those edges move, so its depth changes by that edge's shift.", "The formation energies and levels are from single points in our DFT code with r²SCAN, at the same k-point, on the structures that VASP relaxed: the perfect cell's and the defect's at charges of +2, +1, 0, −1, −2, −3 and −4. The elements' energies are our DFT code's too, as the chemical potentials are. The structures, the spins, the orbitals that decide which states count, the changes in the larger supercell and the relaxation that follows a capture are VASP's. So are r²SCAN's own gap and band edges above, and the energy by which the perfect crystal traps a carrier, which therefore compares only roughly with the energies here. Any other structure's energy is VASP's, plus the two codes' difference at the nearest of those charges.", "With r²SCAN, VASP also relaxed the states that are stable or nearly so in a larger supercell, of 252 atoms whose images lie 15.3 Å apart, and corrected them likewise. That changed their energies by −0.06 eV at +2, 0.00 eV at +1, +0.01 eV at 0, +0.02 eV at −1, +0.02 eV at −2 and +0.06 eV at −3. The results include those changes, while the structures, the relaxation that follows a capture and any other state's energy are the first cell's. Counting from the valence-band top, the first cell alone gave (+2/+1) at 1.05 eV; (+1/0) at 2.20 eV; (0/−1) at 4.17 eV; (−1/−2) at 5.89 eV.", "At a charge of 0, with four unpaired electrons and 93% of the atoms' spin on one Fe, it has 5 O at 1.99 to 2.92 Å, where Sr had 6 O at 2.40 to 2.83 Å (of which 2 O are now 3.56 to 3.59 Å away), and lies 0.8 Å off the site. At a charge of −1, with three unpaired electrons and 96% of the atoms' spin on one Fe, it has 2 O at 1.87 to 1.93 Å, where Sr had 6 O at 2.40 to 2.83 Å (of which 4 O are now 3.10 to 4.13 Å away), and lies 1.3 Å off the site. At a charge of +1, with five unpaired electrons and 85% of the atoms' spin on one Fe, it has 5 O at 1.97 to 2.09 Å, where Sr had 6 O at 2.40 to 2.83 Å (of which 2 O are now 3.61 to 3.77 Å away), and lies 0.9 Å off the site. At a charge of +2, with four unpaired electrons and 86% of the atoms' spin on one Fe, it has 5 O at 1.76 to 2.11 Å, where Sr had 6 O at 2.40 to 2.83 Å (of which 1 O is now 3.54 Å away), and lies 0.6 Å off the site, and 2 O atoms have moved 1.5 to 1.7 Å towards the defect's site. At a charge of −2, with four unpaired electrons and 93% of the atoms' spin on one Fe, it has 2 O at 1.99 to 2.24 Å, where Sr had 6 O at 2.40 to 2.83 Å (of which 4 O are now 3.01 to 3.75 Å away), and lies 0.9 Å off the site.", "At a charge of +1 the defect can capture an electron from the conduction-band bottom, which frees 4.13 eV. The atoms then move, and give 1.37 eV to phonons, so the emission peaks at 2.76 eV. Of that relaxation, 0.41 eV is the correction for the cell's size, mostly for the ions' polarisation beyond it. The motion and its forces are only those within the cell. By the forces that set off that motion, the phonons' mean energy is 63 meV, and so the Huang–Rhys factor is 22. That makes the band 0.69 eV wide at half its height in the cold, and 0.76 eV at 300 K. The two states' parabolas cross 1.4 eV up, which is the classical barrier to capture without light. Any error in HSE06's gap passes into these energies. Stiff modes rule the phonons' mean energy, and far softer ones may rule the atoms' motion, so that Huang–Rhys factor can't be trusted. This isn't the light of a transition within Fe's own d or f shells, which wasn't calculated. In our tests in GaN, this method's emission peaks were 0.15 to 0.9 eV too low.", "At a charge of +2 and −2 at least one starting structure didn't settle, or rearranged the whole cell, and is left out. Where Fe has a partly filled d or f shell, its levels are less sure, since r²SCAN misplaces such a shell. The spin isn't settled, since in the first supercell, with two unpaired electrons the charge of −2 lies only about 0.06 eV higher than with four.", "The levels on the other site are only for information, and are from r²SCAN's energies in the first supercell, counted from HSE06's valence-band top. On Sr1 it costs 0.22 eV more in mid-gap, and has (+2/+1) at 0.14 eV; (+1/0) at 2.50 eV; (0/−1) at 5.00 eV; (−1/−3) at 5.83 eV.", "O₂ is taken as no richer than at 1000 K and 1 bar, and all else is at 0 K. With the Fermi level less than 0.91 eV above the valence-band top, or less than 0.66 eV below the conduction-band bottom, its energy is below zero, so it would form until it had pushed the Fermi level back.", "The size correction reaches 2.3 eV in the first supercell, so the energy at a charge of −4 is less sure. By this method, the last hole at a charge of +2 is bound hardly more deeply, if at all, than one that traps itself in the perfect crystal, which gains 1.06 eV with its self-interaction avoided. So it may belong or pass to the host, and that charge may not be stable. An electron that might trap itself beside it wasn't sought. Only the nearest neighbours are listed, so longer bonds may be left out. An element's sites are numbered in the order in which the structure lists them. HSE06 often makes so wide a gap too narrow, by a few tenths of an eV or, in the widest, by over 2 eV, so levels may lie further from one edge or both than is given, and one just inside the true gap may be missed. The edges' error also passes into the formation energies of charged states, and of those with a shallow or localised carrier."]}, "run_times": {"this_property": ["Our DFT code, r²SCAN single point, 9 runs: from 17 s (28 atoms, 24 k-points) to 2.6 min (112 atoms, 1 k-point, spin-polarised, charged cell) on 4 vCPUs, summing to 16 min.", "Our DFT code, HSE06 single point with band energies (28 atoms, 18 k-points, bands at 6 k-points): 2.5 min on 16 vCPUs (AMD EPYC).", "Our DFT code, r²SCAN single point with band energies (28 atoms, 48 k-points, bands at 4 k-points): 12 s on 16 vCPUs (AMD EPYC).", "Our DFT code, r²SCAN DFPT Γ-point phonons, permittivity and Born charges with their ground state (28 atoms, 24 k-points, further k-points of its own for the field's response): 69 s on 16 vCPUs (AMD EPYC).", "pydefect, finite-size charge corrections, 205 runs: 2 to 5 s each on 4 vCPUs, summing to 8.4 min.", "Its runs, timed or not, include those on the perfect crystal, and any on an element, but not those behind its hull of competing phases."]}}